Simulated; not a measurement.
{"formula": "CuInS2", "space_group": "I-42d", "property": "band gap's change with temperature", "method": {"name": "the non-adiabatic theory of Allen, Heine and Cardona, with r²SCAN's electrons and harmonic phonons from displaced atoms in a supercell, and a learned potential's thermal expansion", "program": "VASP 6.6.1, with our DFT code for the Born charges, the electronic permittivity and the expansion's effect on the gap; UPET 0.3.1 for the learned potentials; phonopy 4.13.0 to test the phonons; and our own scripts for the force constants, the longest polar waves, Fröhlich's estimate and the expansion", "known_error": "In our tests on tetrahedral group IV, III–V and II–VI semiconductors, 12 slopes near 300 K were typically 12% off measurement, mostly too gentle, and 15 zero-point shifts 40% off (most against the values in Miglio et al., arXiv:2011.12765), mostly too large in size, but other crystals may err far more: in LiH the method missed nearly all of the gap's measured fall from 0 to 300 K."}, "notes": ["Each shift, and each change of the cell, is from the static crystal, whose atoms are at rest. A band edge's shift is positive upward in energy. The edges' wave vectors are the ground state's, and a real or warm crystal may order its valleys otherwise. Excitons, spin–orbit coupling and the phonons' anharmonicity are left out.", "The thermal expansion is by the quasi-harmonic approximation to first order, in the learned potential PET-OMAD, on a structure that the potential relaxed and DFT didn't. Its strains are put on the cell that is given, and DFT gives their effect on the gap.", "Such potentials' expansions are typically 10 to 20% off measurement, and sometimes far more, and they often err on which axis expands more.", "The phonons were calculated in one supercell, of 64 atoms and with one wave vector for its electrons, and interpolated to a mesh of 16×16×16, with a correction for longer polar waves.", "The interpolation has the atoms' dipoles but not their quadrupoles, which overstates the piezoelectric coupling to sound, and can steepen the gap's fall by a few hundredths of a meV/K.", "The real gap of some compounds of Cu widens with warming. If this is such a crystal, even the slope's sign may be wrong. After our tests, and with our DFT code, this method gave PbTe +0.03 meV/K in all and −0.08 at a fixed lattice, against a measured +0.3 to +0.5 (quoted in arXiv:1809.02643).", "Fröhlich's binding, αħω, is what the field of the polar phonons alone would give a carrier at its band edge, and is only for comparison. Its mass is the square of the mean of √m over directions and over the edge's bands, a polar phonon's energy from the edge.", "The gap at 300 K is the ground state's gap plus the shift, so it has that gap's error.", "The remaining notes are on the crystal's structure and ground state.", "r²SCAN puts Cu's and Ag's filled d levels too high, so such a compound's gap is typically 0.6 to 1.1 eV too narrow, and can close."], "caution": "Some of these results are doubtful; see the notes after them.", "structure": {"cell": {"a": 5.522, "c": 11.131}, "sites": [["Cu", "4a", 0, 0, 0], ["In", "4b", 0, 0, 0.5], ["S", "8d", 0.2217, 0.25, 0.125]], "relaxed_in": "r²SCAN", "starting_structure": "a measured one from the Crystallography Open Database"}, "values": {"slope_at_300_K_meV_per_K": -0.13, "zero_point_shift_meV": -57, "shift_at_300_K_meV": -75, "change_from_0_to_300_K_meV": -18, "band_gap_at_300_K_in_r²SCAN_eV": 0.28, "by_vibrations_at_a_fixed_lattice": {"slope_at_300_K_meV_per_K": -0.04, "zero_point_shift_meV": -35, "shift_at_300_K_meV": -36}, "by_thermal_expansion": {"slope_at_300_K_meV_per_K": -0.1, "zero_point_shift_meV": -21, "shift_at_300_K_meV": -39}, "valence_edge_at_a_fixed_lattice": {"at": "Γ", "slope_at_300_K_meV_per_K": -0.03, "zero_point_shift_meV": 14, "shift_at_300_K_meV": 4}, "conduction_edge_at_a_fixed_lattice": {"at": "Γ", "slope_at_300_K_meV_per_K": -0.06, "zero_point_shift_meV": -21, "shift_at_300_K_meV": -32}, "frohlich_coupling": {"hole": 0.5, "electron": 0.15}, "frohlich_binding_meV": {"hole": 17, "electron": 5}, "frohlich_mass_m_e": {"hole": 0.88, "electron": 0.084}, "mean_electronic_permittivity": 9.2, "mean_static_permittivity": 12.2, "mean_polar_phonon_meV": 35, "mean_phonon_meV": 23, "rms_displacement_along_one_axis_pm": {"S": {"0 K": 5.1, "300 K": 9.9}, "Cu": {"0 K": 5.5, "300 K": 13.1}, "In": {"0 K": 4.1, "300 K": 10.3}}, "volume_change_in_a_learned_potential_percent": {"0 K": 0.53, "300 K": 0.67}, "axes_change_at_300_K_in_a_learned_potential_percent": {"a": 0.69, "c": -0.71}}, "measured": ["The measured band gap is 1.55 eV, at 4.2 K, from free excitons' photoluminescence, on a single crystal, taken here to be of the form with space group I-42d (Mudryi et al., Journal of Luminescence, 2017).", "A measured gap includes the effects of vibrations and of spin–orbit coupling, which usually narrow it, and an optical one is lower again by the exciton's binding. Where the gap is indirect, a value that isn't said to be direct or indirect may be the lowest direct gap.", "Measured: band gap 1.5 eV (tetragonal, direct).", "Measured: band gap 1.5 eV (chalcopyrite, 298 K).", "Measured: electronic permittivity 6.3 (chalcopyrite, from refractive index squared).", "Measured: electronic permittivity 6.3 (298 K, from refractive index squared).", "Measured: static permittivity 10.2 (4.2 K, exciton series in photoluminescence)."], "ground_state": {"method": "r²SCAN", "program": "our DFT code", "energy_above_hull_meV_per_atom": 0, "band_gap_eV": 0.36, "magnetic_order": "none"}, "notes_on_the_results": {"notes": ["A second learned potential, PET-MAD, gives its own expansion, likewise of a structure that it relaxed, which moves the gap by −17 meV at 0 K and −29 meV at 300 K, with a slope of −0.073 meV/K.", "Halving that mesh moves the shifts at 0 and 300 K by 7 and 4 meV, and the slope by 0.01 meV/K.", "The gap is narrower than any on which the supercell's one wave vector has been tested, so that may screen the vibrations wrongly.", "In VASP's runs for the vibrations, the gap between the wave vectors of the ground state's edges is 0.37 eV before any shift."]}, "run_times": {"this_property": ["Our DFT code, r²SCAN single point, 8 runs (8 atoms, 245 k-points): 11 to 15 s each on 4 vCPUs (AMD EPYC), summing to 1.9 min.", "Our DFT code, r²SCAN DFPT permittivity and Born charges with their ground state (8 atoms, 245 k-points, further k-points of its own for the field's response): 40 s on 16 vCPUs (AMD EPYC).", "The learned potential PET-OMAD, relaxation, and quasi-harmonic phonons in supercells (8-atom unit cell): 1.8 min on 4 vCPUs (AMD EPYC).", "Our DFT code, r²SCAN single point with band energies, 7 runs (8 atoms, 147 k-points, bands at 40 k-points): 18 to 20 s each on 4 vCPUs (AMD EPYC), summing to 2.2 min.", "The learned potential PET-MAD, relaxation, and quasi-harmonic phonons in supercells (8-atom unit cell): 2.7 min on 4 vCPUs (AMD EPYC)."]}}